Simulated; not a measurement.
{"formula": "Ca2Ag2In", "space_group": "C2/c", "property": "relaxed structure and formation energy", "method": {"name": "r²SCAN", "program": "dft", "known_error": "On alloys and other crystals with few anions or none in our tests, it missed measured formation enthalpies by 0.05 eV per atom and volumes by 1.5% on average. Its competing phases and elements may have used any of our builds. Put on one zero, their energies agreed within 0.13 meV per atom in nine of ten, but about one magnetic run in fifty ended in another state."}, "notes": ["A learned potential took the relaxation's first steps, and DFT finished it. No distortion of lower symmetry was looked for, except any that an order of spins or orbitals brings, so the crystal may be unstable against one.", "The hull is built from a list of measured and predicted phases of these elements, in the same method. Most of those were relaxed by a learned potential and then loosely by DFT, which in a few left the potential's cell as it was.", "In our tests the cohesive energies of 22 transition metals missed by 0.4 eV per atom on average, and a compound carries its elements' errors in proportion.", "The states at the Fermi level are averaged over about 0.1 eV.", "The formation energy is relative to fcc Ca, fcc Ag and tetragonal In."], "caution": "Some of these results are doubtful; see the notes after them.", "values": {"formation_energy_eV_per_atom": -0.416, "energy_above_hull_meV_per_atom": 0, "cohesive_energy_eV_per_atom": 2.88, "band_gap_eV": 0.0, "states_at_fermi_level_per_eV_per_atom": 0.52, "unenhanced_sommerfeld_coefficient_mJ_per_K2_per_mol_of_atoms": 1.22, "density_g_per_cm3": 5.45, "volume_Å3_per_atom": 25.05, "magnetic_order": "none", "dimensions_of_bonding": 3, "is_polar": false, "nearest_neighbours_Å": {"Ag–Ag": 2.76, "Ag–In": 2.87, "Ca–Ag": 3.14}, "neighbours": {"Ca": "6 Ag at 3.14 to 3.28 Å, 4 In at 3.37 to 3.71 Å and 5 Ca at 3.74 to 3.93 Å", "Ag": "2 Ag at 2.76 and 3.18 Å, 2 In at 2.87 Å and 6 Ca at 3.14 to 3.28 Å", "In": "4 Ag at 2.87 Å and 6 Ca (2 at 3.37, 2 at 3.48 and 2 at 3.52 Å)"}, "lowest_mixture_of_other_formulas": [{"formula": "Ca3Ag3In", "space_group": "Pnma", "share_of_atoms": 0.7, "formation_energy_eV_per_atom": -0.382, "structure_is_by_analogy": true}, {"formula": "CaAgIn", "space_group": "Pnma", "share_of_atoms": 0.3, "formation_energy_eV_per_atom": -0.455, "structure_is_by_analogy": true}], "energy_above_that_mixture_meV_per_atom": -12}, "structure": {"cell": {"a": 10.307, "b": 5.882, "c": 8.551, "beta": 104.92}, "sites": [["Ca", "8f", 0.1509, 0.1458, 0.1493], ["Ag", "8f", 0.1322, 0.3648, 0.4948], ["In", "4e", 0, 0.6801, 0.25]], "relaxed_in": "r²SCAN", "before_relaxation": {"source": "a guess, made by putting other elements into another crystal's structure, and relaxing or resizing it with learned potentials", "space_group": "C2/c", "cell": {"a": 10.368, "b": 5.901, "c": 8.502, "beta": 104.94}, "sites": [["Ca", "8f", 0.1508, 0.1451, 0.1497], ["Ag", "8f", 0.1327, 0.3661, 0.4954], ["In", "4e", 0, 0.6782, 0.25]]}}, "notes_on_the_results": {"notes": ["Learned potentials relaxed some other structures of this formula and put them higher, and DFT didn't calculate them, so one may still be lower. The nearest is in space group P4/mbm, and is estimated to lie about 40 meV per atom higher.", "The relaxed crystal is itself among the listed phases, one built by analogy with a form of LiCa₂Ag₂.", "No lower state came from starting with parallel spins."]}, "run_times": {"relaxation_and_ground_state": ["The learned potential PET-MAD, first guess at the structure, which DFT may not use (10 atoms): 11 s on 4 vCPUs (AMD EPYC).", "r²SCAN single point, 2 runs (10 atoms): 12 s (144 k-points, light settings) and 20 s (48 k-points, spin-polarised) on 4 vCPUs (AMD EPYC).", "r²SCAN single point, 3 runs (10 atoms): from 8 s (144 k-points, spin-polarised, light settings) to 12 s (405 k-points) on 16 vCPUs (AMD EPYC), summing to 29 s.", "r²SCAN relaxation (10 atoms, 192 k-points, 5 steps): 12 s on 16 vCPUs (AMD EPYC).", "r²SCAN single point with band energies (10 atoms, 192 k-points, bands at 252 k-points): 22 s on 16 vCPUs (AMD EPYC).", "Together these used 20 vCPU-minutes."]}}